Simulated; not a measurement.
{"formula": "Mn3Co4Si", "space_group": "I4/mmm", "property": "surface energy and work function", "of": {"face": "(1 0 1)", "termination": "half a plane of Mn, with Co at 0.46 Å, Mn at 0.95 Å, Co at 1.42 Å and Si at 1.88 Å beneath it as cut"}, "method": {"name": "r²SCAN on a slab", "program": "dft", "known_error": "In our r²SCAN tests on four faces of Fe and Ni, work functions were 0.25 to 1.0 eV too low, and Fe's mean surface energy matched measurement; other magnets' are untested."}, "notes": ["The slab was started in the crystal's magnetic order, and no other was tried at the face.", "The surface stress is rough: in our test on one face of a metal, it went from 0.8 to 1.9 N/m with the mesh and the thickness.", "The moments are sizes, for each element's outermost atoms, however deep those lie. Each is within a sphere whose radius is about 0.4 of its atom's shortest bond, so a change in that bond at the face changes the value by that alone.", "The cut leaves half of one plane on each side, and a face that ends in a whole plane can have very different values.", "The cut breaks 33.6 Mn–Co (2.42 to 2.47 Å), 21.0 Co–Co (2.76 to 2.81 Å), 12.6 Mn–Mn (2.81 to 2.84 Å), 8.4 Co–Si (2.42 Å) and 8.4 Mn–Si (2.81 Å) bonds per nm², for the two new faces together.", "The slab is bare and stoichiometric. A learned potential (PET-OMat) chose its cut and starting positions, from which r²SCAN relaxed it. A reconstruction may have been missed, and no other thickness was tried.", "The remaining notes are on the crystal's structure and ground state.", "r²SCAN puts the magnetic metals Cr, Fe and Co too low in energy beside many of their compounds, so one that has been made can seem unstable, most of all where that element is among its competing phases.", "r²SCAN can give a metal moments that are too large, or that the real one lacks, and can choose the wrong order.", "r²SCAN's large moments on Mn made several metals' volumes over 5% too large in our tests."], "values": {"surface_energy_J_per_m2": 2.6, "work_function_eV": 4.1, "tensile_surface_stress_averaged_over_directions_N_per_m": 0.5, "outer_atoms_move_out_from_slab_middle_A": {"Mn": 0.06}, "moment_within_spheres_of_topmost_atoms_μB": {"Mn": 3.88, "Co": {"least": 1.6, "greatest": 2}}, "their_moment_within_spheres_in_the_crystal_μB": {"Mn": 2.9, "Co": 1.11}}, "structure": {"cell": {"a": 3.98, "c": 11.289}, "sites": [["Mn", "2a", 0, 0, 0], ["Mn", "4e", 0, 0, 0.2517], ["Co", "8g", 0, 0.5, 0.1223], ["Si", "2b", 0, 0, 0.5]], "relaxed_in": "r²SCAN", "starting_structure": "a calculated one from the Alexandria database", "slab": {"atoms": 48, "thickness_A": 11.3, "surface_cell": {"a": 3.98, "b": 11.97, "gamma": 90.0}}}, "ground_state": {"method": "r²SCAN", "program": "dft", "energy_above_hull_meV_per_atom": 40, "magnetic_order": "ferromagnetic"}, "notes_on_the_results": {"notes": ["Another cut of this face gives 2.68 J/m², as the mean of its two sides.", "Another cut of this face gives 2.7 J/m², as the mean of its two sides."]}, "run_times": {"this_property": ["The learned potential PET-OMat, first guess at the structure, which DFT may not use (8 atoms): 9 s on 4 vCPUs (Intel Xeon).", "The learned potential PET-OMat, screening and relaxations of candidate slabs, 4 runs (at most 96 atoms): from 34 s (1 face) to 2.1 min (14 faces) on 16 vCPUs (AMD EPYC), summing to 4.1 min.", "r²SCAN relaxation in a fixed cell (48 atoms, 49 k-points, spin-polarised, cell with vacuum, 8 steps): 4.2 min on 16 vCPUs (Intel Xeon).", "r²SCAN relaxation in a fixed cell, 2 runs (spin-polarised, cell with vacuum): 5 s (16 atoms, 100 k-points, 7 steps) and 11 s (24 atoms, 60 k-points, 6 steps) on one H100 GPU.", "r²SCAN single point, 2 runs (spin-polarised): 1.7 min (8 atoms, 3,300 k-points) and 3.4 min (48 atoms, 100 k-points, cell with vacuum) on 16 vCPUs.", "r²SCAN single point, 3 runs (spin-polarised): from 81 s (8 atoms, 2,352 k-points) to 3.0 min (8 atoms, 3,528 k-points) on 4 vCPUs (Intel Xeon 6975P-C), summing to 6.0 min.", "r²SCAN single point (24 atoms, 196 k-points, spin-polarised, cell with vacuum): 9 s on one H100 GPU.", "r²SCAN relaxation in a fixed cell, 3 runs (spin-polarised, cell with vacuum): from 41 s (16 atoms, 100 k-points, 7 steps) to 9.3 min (48 atoms, 30 k-points, 10 steps) on 16 vCPUs (AMD EPYC), summing to 14 min.", "r²SCAN single point, 5 runs (spin-polarised): from 34 s (16 atoms, 196 k-points, cell with vacuum) to 4.6 min (48 atoms, 63 k-points, cell with vacuum) on 16 vCPUs (AMD EPYC), summing to 11 min.", "Together these used 11 vCPU-hours and 26 s of an H100.", "These runs were for 6 cuts of its faces together."]}}